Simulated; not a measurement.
{"formula": "YSc2Ag6", "space_group": "C2/m", "property": "optical response and colour of a metal", "method": {"name": "r²SCAN", "program": "dft", "known_error": "In our tests on 21 metals, its reflectance near 633 nm missed the measured one by 4 percentage points in the median, but by 19 to 28 in copper, TiN and AuAl₂, and in an earlier test by 38 in VN."}, "notes": ["The spectrum is that of independent particles, without local fields or spin–orbit coupling. The free electrons' damping isn't calculated, but taken as 0.1 eV. The transitions between bands are smeared by 0.1 eV, and their lifetimes, which would smooth peaks and dips, are left out.", "A reflectance is a flat surface's at normal incidence, and the colour is that of its mirror reflection in daylight. They and ε are means over polarisations. The film is free-standing and has that mean ε, and the sunlight is AM1.5G. The sphere is far smaller than the wavelength, and a value for a range is a mean over photon energy.", "r²SCAN puts the filled d bands of Ag too high, so any transitions from them begin too low, in a true metal by some tenths of an eV.", "The lowest plasmon is taken as the first energy at which ε₁ rises through zero with an ε₂ under 2, or under 5 if that zero is sharp. The strongest peak of energy loss can lie far higher. Over 8 eV ε₁ often grazes zero, so the plasmon can be many eV wide, and another zero could have counted. Its energy hasn't been tested against measurement."], "structure": {"cell": {"a": 5.111, "b": 15.367, "c": 5.169, "beta": 119.39}, "sites": [["Y", "2a", 0, 0, 0], ["Sc", "4h", 0, 0.166, 0.5], ["Ag", "4i", 0.3333, 0, 0.6729], ["Ag", "8j", 0.1595, 0.3302, 0.8312]], "relaxed_in": "r²SCAN", "starting_structure": "a calculated one from the Alexandria database"}, "values": {"unscreened_plasma_energy_of_free_electrons_eV": 3.09, "polarisation_of_plasmon_and_onset": "none, as they are those of the mean ε", "lowest_plasmon_eV": 10.59, "interband_onset_eV": null, "reflectance_percent": {"450 nm": 48, "550 nm": 52, "633 nm": 52, "650 nm": 52}, "permittivity_at_633_nm": {"ε1": -0.78, "ε2": 16}, "interband_ε2": {"0.5 eV": 63, "0.75 eV": 36, "1 eV": 28, "1.25 eV": 23, "1.5 eV": 21, "2 eV": 16, "3 eV": 10, "5 eV": 6.7}, "plasmonic_quality_−ε1/ε2_at_633_nm": 0.05, "colour_CIELAB": {"L*": 77, "a*": -2, "b*": 4, "C*": 4}, "sunlight_absorbed_by_an_opaque_piece_percent": 45, "daylight_through_a_10_nm_film_percent": 29, "width_of_hyperbolic_range_eV": 0.0, "absorption_of_a_small_sphere_in_water_um2_per_um3": {"400 to 700 nm": 20, "700 to 1350 nm": 6.2}, "mean_interband_ε2_from_800_to_2500_nm": 31}, "ground_state": {"method": "r²SCAN", "program": "dft", "energy_above_hull_meV_per_atom": 83, "magnetic_order": "none"}, "notes_on_the_results": {"notes": ["The mean ε₁ first rises through zero at 1.42 eV, but with an ε₂ of 21 that is too damped to count as a plasmon. The lowest zero that is sharp, or has little loss, is the plasmon at 10.59 eV.", "The mean ε₂ of the transitions between bands is already over 1 at 0.3 eV, the lowest energy that is looked at, so no onset is given. A clear window, in which it stays under 1 just above the plasmon, is looked for only where the plasmon lies under 5 eV.", "At 633 nm, by axis, ε is −6.4 + 17i along b, 0.19 + 16i at 57° from c and 3.9 + 16i at 28° from a. Depending on the polarisation, the reflectance runs from 46 to 60%, a contrast of 13 points by the unrounded values.", "The absorption of a small sphere of it in water has no strong, clear peak between 0.5 and 5 eV, but rises to 63 μm² per μm³ by 5 eV. The sphere's plasmon needs ε₁ near −3.5 and a small ε₂.", "From 1.24 eV to 4.42 eV, ε₁ is negative for one polarisation and positive for another, and that is the widest of several such stretches. But to count as hyperbolic it has to be larger in size than ε₂ in both, and no such range is 0.05 eV wide. Within that stretch it comes nearest at 1.63 eV, where ε is −8.5 + 26i along b and 5.8 + 18i at 23° from a."]}, "run_times": {"this_property": ["r²SCAN single point with independent-particle optics (9 atoms, 375 k-points, 141 bands, k·p interpolation between the k-points): 3.5 min on 4 vCPUs (Intel Xeon)."]}}